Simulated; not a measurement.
{"material": "ScAg on ZnO(000-1)", "family": "contacts to zinc oxide and gallium oxide", "design": {"semiconductor": "ZnO", "face": "(000-1)", "contact": "ScAg"}, "name": "ScAg on ZnO(000-1)", "semiconductor": "ZnO", "semiconductor_face": "(000-1)", "contact": "ScAg", "contact_structure": "relaxed from COD 1509537", "contact_space_group": "Pm-3m", "spin": "none, so any magnetic order is left out", "terminating_element": null, "segregated_element": null, "method": "Periodic cells of alternating semiconductor and contact, each with two interfaces and its own orientation of the contact, which takes the strain. The learned potential PET-MAD chose each cell's endings and arrangement. Our DFT code then relaxed all but the semiconductor's middle in r²SCAN (with that build's own PAW datasets, at 540 eV). That build's own runs of the bulk crystals set its energies and levels against tables of the crystals' lattices, energies of formation and HSE06 band edges. Those tables and the comparison with measurements were made beforehand, with older builds of our DFT code. The potential searched the cell twice, on slabs with 6 and with 12 Å of the contact, and the first structure was kept unless the second was over 0.02 J/m² lower by that potential. A barrier joins r²SCAN's Fermi level to the bulk's HSE06 band edges through the electrostatic potential in that middle, with spin–orbit coupling in the valence edge. It is the named face's, and the interface energy is the mean of that face's and the opposite one's. The interface energy is against the bulk semiconductor and the strained contact, whose strain energy is the learned potential's, at the chemical potentials given, which are in the middle of any range that is left free, and against the pure element for any added atoms. That with no reservoir has each cell at the potentials that favour it least, of those that the two crystals allow. A relaxation has settled once its forces are under 0.12 eV/Å and the next step promises under 0.03 eV, or once they are under 0.35 eV/Å and two steps have gained under 0.03 eV.", "check_against_measurements": {"summary": "This method failed its comparison with measurements on such contacts. Against published electron barriers of 28 contacts on ZnO and β-Ga₂O₃, it was 0.57 eV off (root mean square), and 0.28 eV too low on average. The difference between two contacts was 0.75 eV off, which is worse than the 0.25 eV of predicting none, as it makes barriers vary with the metal far more than measured ones do. Compounds and interface energies are unchecked. That comparison came before the search was made to favour stoichiometric faces, and a rerun of most of its cases was still worse than predicting none. The calculated gaps of ZnO and β-Ga₂O₃ are only 2.50 and 4.19 eV, against a measured 3.35 (as quoted in Allen's thesis, University of Canterbury, 2008) and 4.88 (as quoted by Mock et al., Physical Review B 96, 245205, 2017), so hole barriers are probably too low. So these values are this method's, and aren't known to be a real contact's.", "properties": {}}, "notes": ["on this polar face the barrier is rough, as the potential's slope in the semiconductor's middle is followed in a straight line to the face", "every interface is clean and at 0 K; the search lets the outer 3 to 4 Å of each crystal mix, which for a reactive metal can take up most or all of the contact, as that may be only 11 Å thick", "the search is short and can miss the lowest arrangement, and the barriers have no image lowering or band bending", "the k-mesh is shifted to leave out the zone's centre, so states at a band's very edge aren't sampled; a negative barrier means that the Fermi level lies in the band, and its size is rough", "VASP supplied the band edges' small steps from the k-mesh to the true extrema, and the spin–orbit shift", "in choosing the cells, any more or less O than a stoichiometric face has was priced at whichever end of the semiconductor's range of chemical potentials favours it least", "the search could add or remove outer atoms, so the element that meets the contact needn't be the one that usually ends this face"], "caution": "Some of these results are doubtful; see the notes after them.", "electron_barrier_eV": null, "hole_barrier_eV": null, "hse06_band_gap_eV": 2.5, "interface_energy_J_per_m2": -4.97, "interface_energy_with_no_reservoir_J_per_m2": -3.14, "values_are": "means over the cells", "cells_without_a_result": 0, "barrier_standard_error_eV": null, "barrier_standard_error_is": null, "chemical_potentials_against_the_elements_eV": {"Zn": -1.64, "O": -1.64, "Sc": -0.29, "Ag": -0.29}, "cells": [{"contact_face": "(111)", "contact_strains_percent": [2.4, 2.4], "area_angstrom2": 63.6, "formula": "Ag18O70Sc23Zn62", "electron_barrier_eV": null, "hole_barrier_eV": null, "interface_energy_J_per_m2": -4.97, "rough_electron_barrier_at_the_opposite_face_eV": null, "depth_of_the_deepest_atom_whose_bonding_differs_from_the_bulks_angstrom": 5.5, "k_mesh": [4, 4, 1], "largest_force_eV_per_angstrom": 0.098, "relaxation_settled": true, "thickest_mixed_layer_angstrom": 3.2, "contact_atoms": 41, "contact_atoms_over_3.6_angstrom_from_the_semiconductors": 13, "structure_from_the_learned_potential": {"lattice_angstrom": [[6.478, 5.61, 0.0], [-8.097, 2.805, 0.0], [-0.163, -1.184, 37.936]], "species": ["Ag", "Ag", "Ag", "Ag", "Ag", "O", "Sc", "Ag", "Sc", "O", "O", "O", "Sc", "O", "O", "O", "Sc", "O", "Sc", "O", "Sc", "Sc", "Zn", "O", "O", "O", "O", "Zn", "Zn", "O", "Zn", "O", "Zn", "Zn", "Zn", "Zn", "O", "O", "O", "Zn", "O", "O", "O", "O", "Zn", "Zn", "Zn", "Zn", "Zn", "Zn", "Zn", "Zn", "Zn", "Zn", "Zn", "Zn", "O", "O", "O", "O", "O", "O", "O", "Zn", "Zn", "Zn", "Zn", "Zn", "Zn", "Zn", "O", "O", "O", "O", "O", "O", "O", "Zn", "Zn", "Zn", "Zn", "Zn", "Zn", "Zn", "O", "O", "O", "O", "O", "O", "O", "Zn", "Zn", "Zn", "Zn", "Zn", "Zn", "Zn", "O", "O", "O", "O", "O", "O", "O", "Zn", "Zn", "Zn", "Zn", "Zn", "Zn", "Zn", "O", "O", "O", "O", "O", "O", "O", "Zn", "Zn", "Zn", "Zn", "Zn", "Zn", "Zn", "O", "O", "O", "O", "O", "O", "O", "O", "Sc", "Zn", "Sc", "Sc", "Zn", "Sc", "O", "O", "O", "O", "O", "Sc", "Sc", "Zn", "Zn", "Zn", "Zn", "Ag", "Sc", "Ag", "Ag", "Ag", "Ag", "Ag", "Sc", "Sc", "Sc", "Ag", "Ag", "Ag", "Sc", "Sc", "Sc", "Ag", "Ag", "Ag", "Sc", "Sc", "Sc"], "cartesian_positions_angstrom": [[-3.831, 4.096, -17.411], [-0.257, 0.444, -17.287], [1.425, 5.294, -17.038], [-1.285, 6.17, -16.732], [1.866, 2.473, -16.469], [-1.324, 2.681, -15.999], [-2.989, 1.576, -16.149], [-5.903, 2.387, -15.638], [-0.571, 3.83, -14.408], [-2.398, 4.757, -14.151], [-3.305, 1.324, -14.144], [1.351, 3.159, -14.122], [2.233, 4.943, -14.047], [0.068, 0.096, -13.538], [0.194, 5.491, -13.325], [-5.204, 3.371, -13.664], [-1.814, 6.502, -13.445], [4.048, 4.442, -13.326], [-3.355, 3.304, -13.229], [-1.204, 2.657, -12.898], [1.388, 1.48, -13.032], [-1.732, 0.668, -12.994], [0.05, 5.488, -11.263], [-1.758, 6.438, -11.42], [-3.379, 3.639, -11.195], [-6.546, 3.942, -10.976], [-1.846, 0.78, -10.938], [-1.585, 2.786, -10.843], [-4.98, 2.837, -10.328], [1.51, 6.458, -10.335], [-3.52, 5.655, -10.738], [-0.049, 3.768, -10.22], [-1.645, 8.277, -10.657], [3.086, 5.228, -10.456], [1.818, 3.002, -10.252], [1.548, 6.456, -8.242], [-4.917, 2.851, -8.224], [-3.147, 5.524, -8.871], [-1.664, 2.759, -7.578], [-0.088, 3.791, -8.182], [-1.634, 8.3, -8.776], [3.231, 5.552, -7.66], [1.637, 2.787, -7.792], [-0.081, 5.637, -7.531], [-1.454, 0.797, -7.758], [-3.275, 3.869, -7.822], [-6.696, 3.601, -7.731], [-1.832, 6.578, -7.764], [3.502, 3.557, -7.737], [-4.855, 2.825, -5.337], [-3.228, 5.669, -5.674], [-1.595, 2.797, -5.522], [-0.022, 5.62, -5.524], [-0.027, -0.032, -5.676], [1.612, 2.82, -5.586], [3.234, 5.602, -5.565], [-6.489, 3.757, -4.942], [3.203, 3.753, -4.92], [-3.219, 3.764, -4.945], [-1.614, 6.548, -4.865], [-1.638, 0.928, -4.924], [0.015, 3.739, -4.956], [1.626, 6.554, -4.966], [-6.478, 3.74, -2.929], [3.239, 3.74, -2.929], [-3.239, 3.74, -2.929], [-1.619, 6.545, -2.929], [-1.619, 0.935, -2.929], [0.0, 3.74, -2.929], [1.619, 6.545, -2.929], [-4.858, 2.805, -2.296], [-3.239, 5.61, -2.296], [-1.619, 2.805, -2.296], [0.0, 5.61, -2.296], [0.0, 0.0, -2.296], [1.619, 2.805, -2.296], [3.239, 5.61, -2.296], [-4.858, 2.805, -0.316], [-3.239, 5.61, -0.316], [-1.619, 2.805, -0.316], [0.0, 5.61, -0.316], [0.0, 0.0, -0.316], [1.619, 2.805, -0.316], [3.239, 5.61, -0.316], [-6.478, 3.74, 0.316], [3.239, 3.74, 0.316], [-3.239, 3.74, 0.316], [-1.619, 6.545, 0.316], [-1.619, 0.935, 0.316], [0.0, 3.74, 0.316], [1.619, 6.545, 0.316], [-6.478, 3.74, 2.296], [3.239, 3.74, 2.296], [-3.239, 3.74, 2.296], [-1.619, 6.545, 2.296], [-1.619, 0.935, 2.296], [0.0, 3.74, 2.296], [1.619, 6.545, 2.296], [-4.858, 2.805, 2.929], [-3.239, 5.61, 2.929], [-1.619, 2.805, 2.929], [0.0, 5.61, 2.929], [0.0, 0.0, 2.929], [1.619, 2.805, 2.929], [3.239, 5.61, 2.929], [-4.834, 2.8, 4.884], [-3.208, 5.64, 4.892], [-1.63, 2.8, 4.9], [-0.021, 5.584, 4.895], [-0.016, -0.029, 4.894], [1.635, 2.823, 4.886], [3.209, 5.601, 4.869], [-6.474, 3.742, 5.431], [3.254, 3.75, 5.561], [-3.235, 3.773, 5.524], [-1.584, 6.523, 5.636], [-1.652, 0.918, 5.484], [0.004, 3.731, 5.644], [1.592, 6.524, 5.571], [-6.521, 3.704, 7.358], [1.626, 6.532, 7.489], [-1.731, 0.795, 7.432], [3.303, 3.768, 7.507], [-3.275, 3.886, 7.475], [-0.028, 3.471, 7.549], [-1.522, 6.695, 7.607], [-0.043, 0.142, 8.026], [-4.845, 2.873, 8.029], [-1.843, 2.67, 8.026], [1.784, 2.705, 8.116], [-3.137, 5.705, 8.258], [3.144, 5.594, 8.318], [0.112, 6.438, 8.859], [-0.1, 3.843, 9.501], [-5.357, 2.367, 9.897], [-3.216, 6.481, 10.072], [-1.644, 2.559, 10.023], [1.477, 2.7, 10.125], [2.951, 5.402, 10.392], [-0.472, 5.449, 10.567], [-0.08, 1.471, 10.644], [-3.55, 2.059, 10.749], [-5.209, 4.183, 10.741], [-1.89, 4.14, 11.367], [-0.161, 7.282, 11.599], [6.319, 5.667, 11.961], [-3.73, 3.854, 12.05], [4.105, 4.087, 12.393], [1.673, 4.559, 12.426], [3.382, 6.499, 12.966], [-0.73, 3.983, 13.101], [1.648, 1.902, 13.254], [0.458, 6.804, 13.522], [-1.055, 1.798, 14.448], [-4.236, 5.595, 14.6], [-3.932, 2.742, 14.767], [-2.078, 7.461, 14.862], [1.035, 4.004, 15.063], [3.293, 5.66, 15.723], [-1.717, 4.69, 15.719], [-6.513, 3.831, 15.883], [-4.353, 5.705, 17.33], [-1.063, 1.981, 17.248], [0.504, 6.588, 16.536], [-3.827, 2.835, 17.723], [-2.17, 7.562, 17.784], [1.101, 3.902, 17.878], [3.314, 5.712, 18.814], [-1.708, 4.693, 18.49], [-6.531, 3.895, 18.721], [-4.272, 5.795, 20.082], [-1.036, 2.155, 20.102], [0.497, 6.63, 19.585]]}, "structure_relaxed_in_r2scan": {"lattice_angstrom": [[6.478, 5.61, 0.0], [-8.097, 2.805, 0.0], [-0.186, -1.217, 37.951]], "species": ["Ag", "Ag", "Ag", "Ag", "Ag", "O", "Sc", "Ag", "Sc", "O", "O", "O", "Sc", "O", "O", "O", "Sc", "O", "Sc", "O", "Sc", "Sc", "Zn", "O", "O", "O", "O", "Zn", "Zn", "O", "Zn", "O", "Zn", "Zn", "Zn", "Zn", "O", "O", "O", "Zn", "O", "O", "O", "O", "Zn", "Zn", "Zn", "Zn", "Zn", "Zn", "Zn", "Zn", "Zn", "Zn", "Zn", "Zn", "O", "O", "O", "O", "O", "O", "O", "Zn", "Zn", "Zn", "Zn", "Zn", "Zn", "Zn", "O", "O", "O", "O", "O", "O", "O", "Zn", "Zn", "Zn", "Zn", "Zn", "Zn", "Zn", "O", "O", "O", "O", "O", "O", "O", "Zn", "Zn", "Zn", "Zn", "Zn", "Zn", "Zn", "O", "O", "O", "O", "O", "O", "O", "Zn", "Zn", "Zn", "Zn", "Zn", "Zn", "Zn", "O", "O", "O", "O", "O", "O", "O", "Zn", "Zn", "Zn", "Zn", "Zn", "Zn", "Zn", "O", "O", "O", "O", "O", "O", "O", "O", "Sc", "Zn", "Sc", "Sc", "Zn", "Sc", "O", "O", "O", "O", "O", "Sc", "Sc", "Zn", "Zn", "Zn", "Zn", "Ag", "Sc", "Ag", "Ag", "Ag", "Ag", "Ag", "Sc", "Sc", "Sc", "Ag", "Ag", "Ag", "Sc", "Sc", "Sc", "Ag", "Ag", "Ag", "Sc", "Sc", "Sc"], "cartesian_positions_angstrom": [[-3.789, 4.147, -17.437], [-0.236, 0.469, -17.373], [1.46, 5.285, -17.126], [-1.187, 6.232, -16.707], [1.888, 2.546, -16.57], [-1.402, 2.758, -16.058], [-2.971, 1.543, -16.251], [-5.784, 2.594, -15.778], [-0.629, 3.77, -14.484], [-2.37, 4.884, -14.08], [-3.324, 1.333, -14.264], [1.273, 3.15, -14.169], [2.074, 5.02, -14.107], [-0.054, 0.094, -13.482], [0.26, 5.461, -13.263], [-5.29, 3.351, -13.608], [-1.426, 6.513, -13.516], [3.456, 4.665, -12.788], [-3.399, 3.352, -13.347], [-1.294, 2.643, -12.95], [1.3, 1.504, -13.032], [-1.855, 0.663, -12.976], [0.029, 5.446, -11.17], [-1.709, 6.456, -11.466], [-3.399, 3.64, -11.294], [-6.558, 3.932, -10.988], [-1.846, 0.793, -10.903], [-1.616, 2.786, -10.913], [-4.97, 2.796, -10.415], [1.558, 6.396, -10.402], [-3.442, 5.613, -10.799], [-0.077, 3.707, -10.222], [-1.665, 8.294, -10.666], [3.067, 5.046, -10.781], [1.844, 2.942, -10.158], [1.621, 6.408, -8.348], [-4.896, 2.816, -8.362], [-3.096, 5.5, -8.922], [-1.703, 2.759, -7.598], [-0.092, 3.742, -8.195], [-1.684, 8.279, -8.767], [3.247, 5.524, -7.608], [1.637, 2.735, -7.844], [-0.016, 5.601, -7.584], [-1.548, 0.848, -7.972], [-3.337, 3.896, -7.794], [-6.666, 3.498, -7.698], [-1.753, 6.512, -7.875], [3.504, 3.536, -7.806], [-4.855, 2.819, -5.309], [-3.243, 5.614, -5.689], [-1.582, 2.769, -5.538], [-0.019, 5.625, -5.561], [0.043, -0.032, -5.65], [1.622, 2.811, -5.603], [3.254, 5.594, -5.55], [-6.452, 3.787, -4.884], [3.209, 3.737, -4.922], [-3.2, 3.719, -4.919], [-1.632, 6.528, -4.89], [-1.6, 0.905, -4.933], [0.021, 3.74, -4.974], [1.628, 6.544, -4.962], [-6.478, 3.74, -2.929], [3.239, 3.74, -2.929], [-3.239, 3.74, -2.929], [-1.619, 6.545, -2.929], [-1.619, 0.935, -2.929], [0.0, 3.74, -2.929], [1.619, 6.545, -2.929], [-4.858, 2.805, -2.296], [-3.239, 5.61, -2.296], [-1.619, 2.805, -2.296], [0.0, 5.61, -2.296], [0.0, 0.0, -2.296], [1.619, 2.805, -2.296], [3.239, 5.61, -2.296], [-4.858, 2.805, -0.316], [-3.239, 5.61, -0.316], [-1.619, 2.805, -0.316], [0.0, 5.61, -0.316], [0.0, 0.0, -0.316], [1.619, 2.805, -0.316], [3.239, 5.61, -0.316], [-6.478, 3.74, 0.316], [3.239, 3.74, 0.316], [-3.239, 3.74, 0.316], [-1.619, 6.545, 0.316], [-1.619, 0.935, 0.316], [0.0, 3.74, 0.316], [1.619, 6.545, 0.316], [-6.478, 3.74, 2.296], [3.239, 3.74, 2.296], [-3.239, 3.74, 2.296], [-1.619, 6.545, 2.296], [-1.619, 0.935, 2.296], [0.0, 3.74, 2.296], [1.619, 6.545, 2.296], [-4.858, 2.805, 2.929], [-3.239, 5.61, 2.929], [-1.619, 2.805, 2.929], [0.0, 5.61, 2.929], [0.0, 0.0, 2.929], [1.619, 2.805, 2.929], [3.239, 5.61, 2.929], [-4.836, 2.796, 4.897], [-3.208, 5.639, 4.903], [-1.63, 2.809, 4.911], [-0.021, 5.584, 4.905], [-0.019, -0.029, 4.907], [1.626, 2.827, 4.896], [3.203, 5.601, 4.875], [-6.475, 3.743, 5.426], [3.252, 3.75, 5.559], [-3.239, 3.773, 5.533], [-1.585, 6.524, 5.638], [-1.659, 0.921, 5.478], [-0.0, 3.732, 5.665], [1.591, 6.521, 5.585], [-6.517, 3.703, 7.364], [1.623, 6.521, 7.514], [-1.744, 0.799, 7.435], [3.292, 3.768, 7.51], [-3.272, 3.88, 7.499], [-0.031, 3.47, 7.575], [-1.517, 6.691, 7.625], [-0.051, 0.144, 8.001], [-4.85, 2.864, 8.024], [-1.838, 2.666, 8.055], [1.776, 2.704, 8.118], [-3.15, 5.714, 8.255], [3.143, 5.582, 8.336], [0.095, 6.442, 8.865], [-0.093, 3.862, 9.523], [-5.362, 2.374, 9.905], [-3.168, 6.51, 10.056], [-1.6, 2.527, 10.054], [1.522, 2.755, 10.141], [2.993, 5.476, 10.416], [-0.508, 5.469, 10.594], [0.006, 1.48, 10.651], [-3.546, 2.076, 10.748], [-5.176, 4.2, 10.677], [-1.858, 4.092, 11.386], [-0.147, 7.312, 11.61], [6.323, 5.677, 11.941], [-3.725, 3.862, 12.002], [4.096, 4.086, 12.346], [1.673, 4.587, 12.433], [3.406, 6.511, 12.914], [-0.704, 4.018, 13.126], [1.631, 1.949, 13.225], [0.494, 6.825, 13.507], [-1.071, 1.809, 14.417], [-4.223, 5.6, 14.53], [-3.905, 2.744, 14.747], [-2.087, 7.445, 14.843], [1.001, 3.948, 15.116], [3.252, 5.646, 15.646], [-1.725, 4.689, 15.749], [-6.513, 3.809, 15.845], [-4.355, 5.719, 17.249], [-1.058, 2.036, 17.201], [0.485, 6.587, 16.468], [-3.832, 2.789, 17.71], [-2.164, 7.594, 17.754], [1.082, 3.896, 17.886], [3.292, 5.661, 18.733], [-1.793, 4.681, 18.536], [-6.526, 3.879, 18.637], [-4.266, 5.8, 20.012], [-1.057, 2.179, 20.066], [0.499, 6.616, 19.511]]}}], "notes_on_the_results": {"why_null": "Values of electron_barrier_eV, hole_barrier_eV, barrier_standard_error_eV, barrier_standard_error_is and rough_electron_barrier_at_the_opposite_face_eV that aren't known to be sound are left out.", "notes": ["in cell 1 one or more of the contact's atoms have at least four O neighbours, as in their oxide, which the mixed layer's thickness can miss; the barrier is that of this reacted interface", "in cell 1 the two interfaces together hold much more O than the semiconductor's formula gives, as the search could add and remove atoms; a real contact with less O to draw on could have another barrier", "in its cell the two crystals have mixed, so the interface isn't abrupt: the barrier there is that of the mixed layer found, and not of the contact's own crystal and face, and the interface energy includes the heat of that reaction, as far as this thin cell and short search let it go", "the search could add or remove atoms at the chemical potentials given, as if from a reservoir, and the interface energy includes what that gained; had the two crystals been their only source, with pure elements left over, the same cells would give −3.14 J/m², or less if those elements reacted in turn"]}, "run_times": ["structure search with the learned potential PET-MAD (176 atoms): 713 s on 16 vCPUs (AMD EPYC).", "structure search with the learned potential PET-MAD (173 atoms): 853 s on 16 vCPUs (Intel Xeon).", "r²SCAN relaxation of a contact's cell in our DFT code (173 atoms): 201 s on 16 vCPUs (AMD EPYC).", "r²SCAN single point of a contact's cell in our DFT code (173 atoms): 181 s on 32 vCPUs (Intel Xeon).", "r²SCAN single point of the bulk semiconductor in our DFT code (4 atoms): 3 s on 16 vCPUs (AMD EPYC).", "r²SCAN single points of the bulk references in our DFT code, 6 runs (1 to 4 atoms): 3 to 14 s each on 8 vCPUs (AMD EPYC, Intel Xeon)."]}